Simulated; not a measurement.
{"property": "energy of a planar fault", "host": "InN", "host_structure": "wurtzite", "fault": "inversion domain boundary of the type IDB* on (1 1 -2 0)", "series": ["The inversion domain boundary of the type IDB* on (1 1 -2 0) in wurtzite crystals", "Planar faults in wurtzite InN"], "definition": "The energy is the excess over the perfect crystal, for each unit of the fault's area. The two elements change places across the boundary, and one side is shifted by c/2, so that as built no like atoms bond.", "method": "r²SCAN, with plane waves and PAW, in a periodic cell of 136 atoms with no vacuum, and two boundaries in its 60 Å. The learned potential PET-MAD relaxed 4 shaken starts, and 4 in cells doubled in the plane. r²SCAN relaxed the ideal structure, the potential's lowest and a shake of the best, with the atoms and the cell's third vector free. No atom was added or removed. The plane waves faded out smoothly about a cutoff of 510 eV, with Gaussian smearing of 0.01 eV, and energies are taken to zero width. It was relaxed on 5×5×1 k-points, and its energy is on 8×8×1. The DFT code's search for lower electronic states ran on each final structure, on the coarser mesh, and included magnetic ones. HSE06, PBEsol and LDA repeated it as single points on r²SCAN's structures, at 480, 480 and 480 eV. The structures were scaled by 0.998 for PBEsol and 0.988 for LDA, which brings the pure host to that functional's own volume. HSE06 took the coarser mesh, and its energies add r²SCAN's change from that to the finer one. TASK gave band edges alone. There is no spin–orbit coupling, and no vibration or temperature. Neighbours are listed out to 2.64 Å, or to 1.22 times the nearest one's distance if that is more.", "known_errors": "Boundaries of this sort haven't been checked against measurements. Cells half as long again moved 14 faults' energies by 1.2 mJ/m² (0.5%) on average, and at most by 9 (2.5%). A search with about three times the starts changed none of 19 boundaries drawn at random.", "fault_energy_mJ_per_m2": {"r2SCAN": 243, "HSE06": 227, "PBEsol": 240, "LDA": 264}, "agreement": "The methods agree on the sign. They span 37, or 15% of their mean size.", "band_edges": {"about": "These are one-electron levels of the repeated cell, with no exciton. Each shift is from the perfect crystal's edge, aligned by the atoms' potentials midway between faults, and a narrowing over the gap means that the bands overlap. r²SCAN looked for the edges at the crystal's valleys and along lines of the plane's zone, and the other functionals took its best k-points, which are in the cell's first two reciprocal vectors. A share is a level's within 4 Å of a fault's middle, where 24% of the atoms lie. A level that the fault binds weakly or repels depends on the faults' spacing. A shift away from the gap comes from the repetition, and a lone fault has none. Against 12 measured falls of an exciton's energy at stacking faults, HSE06's narrowing had a median error of 23% (0.03 eV). It was within 15% for six of seven faults in 4H-SiC and 78% too large for the (4,1) fault, and 31 to 52% too small in GaN, ZnO and GaAs. Other boundaries' levels weren't checked. Cells half as long again moved five narrowings by 0.02 eV (14%) on average, and more than doubled 3C-SiC's, which is polar.", "HSE06": {"perfect_gap_eV": 0.676, "narrowing_eV": -0.016, "last_filled_level": {"shift_eV": 0.003, "share_near_a_fault": 0.3, "k_in_the_plane": [0.0, 0.0]}, "first_empty_level": {"shift_eV": 0.019, "share_near_a_fault": 0.22, "k_in_the_plane": [0.0, 0.0]}}, "r2SCAN": {"perfect_gap_eV": 0.08, "narrowing_eV": -0.008, "last_filled_level": {"shift_eV": 0.004, "share_near_a_fault": 0.31, "k_in_the_plane": [0.0, 0.0]}, "first_empty_level": {"shift_eV": 0.012, "share_near_a_fault": 0.21, "k_in_the_plane": [0.0, 0.0]}}, "TASK": {"perfect_gap_eV": 0.597, "narrowing_eV": -0.013, "last_filled_level": {"shift_eV": 0.009, "share_near_a_fault": 0.34, "k_in_the_plane": [0.0, 0.0]}, "first_empty_level": {"shift_eV": 0.022, "share_near_a_fault": 0.22, "k_in_the_plane": [0.0, 0.0]}}, "agreement_on_the_narrowing": "A method is within 0.01 of zero, so the sign is unsure. They span 0.008, or 65% of their mean size."}, "at_the_fault_r2SCAN": {"energy_for_each_cell_of_the_plane_meV": 532.7, "area_of_that_cell_ang2": 35.16, "on_the_coarser_mesh_mJ_per_m2": 243, "expansion_along_the_normal_ang": 0.071, "nearest_inequivalent_atoms": [{"element": "In", "height_ang": -4.47, "neighbours_ang": "3 N at 2.162, 1 N at 2.170", "bader_charge_e": 1.55}, {"element": "N", "height_ang": -4.47, "neighbours_ang": "3 In at 2.162, 1 In at 2.170", "bader_charge_e": -1.55}, {"element": "N", "height_ang": -2.7, "neighbours_ang": "1 In at 2.149, 1 In at 2.156, 2 In at 2.165", "bader_charge_e": -1.55}, {"element": "In", "height_ang": -2.69, "neighbours_ang": "1 N at 2.144, 1 N at 2.156, 2 N at 2.165", "bader_charge_e": 1.56}, {"element": "In", "height_ang": -0.95, "neighbours_ang": "1 N at 2.128, 1 N at 2.149, 1 N at 2.162, 1 N at 2.205", "bader_charge_e": 1.55}, {"element": "N", "height_ang": -0.94, "neighbours_ang": "1 In at 2.128, 1 In at 2.144, 1 In at 2.162, 1 In at 2.205", "bader_charge_e": -1.56}]}, "starts_on_the_coarser_mesh_r2SCAN": [{"start": "the ideal structure", "atoms": 136, "energy_mJ_per_m2": 243, "sideways_move_from_the_ideal_ang": 0.0, "ended": "as the one given"}, {"start": "the potential's lowest", "atoms": 136, "energy_mJ_per_m2": 243, "sideways_move_from_the_ideal_ang": 0.0}, {"start": "a shake of the best", "atoms": 136, "energy_mJ_per_m2": 243, "sideways_move_from_the_ideal_ang": 0.0}], "perfect_crystal_r2SCAN": {"space_group": "P6_3mc (186)", "unstrained_cell_to_which_the_indices_refer": {"a_ang": 3.548, "b_ang": 3.548, "c_ang": 5.722, "alpha": 90.0, "beta": 90.0, "gamma": 120.0}, "bulk_modulus_at_fixed_shape_and_sites_GPa": 140, "unstrained_gap_eV": 0.08, "atoms": [{"element": "In", "neighbours_ang": "3 N at 2.161, 1 N at 2.171", "bader_charge_e": 1.55}, {"element": "N", "neighbours_ang": "3 In at 2.161, 1 In at 2.171", "bader_charge_e": -1.55}]}, "structure_r2SCAN": {"space_group": "Pnma (62)", "cell_ang": [[5.722, 0.0, 0.0], [0.0, 6.145, 0.0], [0.0, 0.0, 60.451]], "atoms_ang": ["In 0.008 1.024 0.814", "In 2.869 5.121 0.814", "N 3.560 1.024 0.814", "N 0.699 5.120 0.814", "In 0.008 4.096 2.587", "In 2.869 2.048 2.587", "N 3.560 4.096 2.587", "N 0.699 2.048 2.587", "In 0.008 1.024 4.361", "In 2.869 5.121 4.361", "N 3.560 1.024 4.361", "N 0.699 5.121 4.361", "In 0.008 4.096 6.135", "In 2.869 2.048 6.135", "N 3.559 4.096 6.135", "N 0.698 2.048 6.135", "In 0.008 1.024 7.909", "In 2.869 5.120 7.909", "N 3.560 1.024 7.909", "N 0.698 5.121 7.909", "In 0.007 4.094 9.680", "In 2.868 2.050 9.680", "N 3.559 4.097 9.683", "N 0.698 2.047 9.683", "In 0.007 1.021 11.459", "In 2.868 5.124 11.459", "N 3.564 1.020 11.452", "N 0.703 5.125 11.452", "In 0.036 4.077 13.206", "In 2.897 2.068 13.206", "N 3.553 4.091 13.209", "N 0.692 2.053 13.209", "N 2.873 1.019 15.096", "N 0.012 5.125 15.096", "In 0.668 1.005 15.099", "In 3.529 5.140 15.099", "N 2.862 4.092 16.854", "N 0.001 2.052 16.854", "In 0.697 4.093 16.846", "In 3.558 2.051 16.846", "N 2.867 1.025 18.622", "N 0.006 5.119 18.622", "In 0.697 1.022 18.625", "In 3.558 5.122 18.625", "N 2.866 4.096 20.396", "N 0.005 2.048 20.396", "In 0.696 4.096 20.396", "In 3.557 2.048 20.396", "N 2.866 1.024 22.170", "N 0.005 5.120 22.170", "In 0.696 1.024 22.171", "In 3.557 5.121 22.171", "N 2.866 4.096 23.944", "N 0.005 2.048 23.944", "In 0.696 4.096 23.944", "In 3.557 2.048 23.944", "N 2.866 1.024 25.718", "N 0.005 5.120 25.718", "In 0.696 1.024 25.718", "In 3.557 5.121 25.718", "N 2.866 4.096 27.492", "N 0.005 2.048 27.492", "In 0.696 4.096 27.492", "In 3.557 2.048 27.492", "N 2.866 1.024 29.265", "N 0.005 5.120 29.265", "In 0.696 1.024 29.265", "In 3.557 5.121 29.265", "N 2.866 4.096 31.039", "N 0.005 2.048 31.039", "In 0.696 4.096 31.039", "In 3.557 2.048 31.039", "N 2.866 1.024 32.813", "N 0.005 5.120 32.813", "In 0.696 1.024 32.813", "In 3.557 5.121 32.813", "N 2.866 4.096 34.587", "N 0.005 2.048 34.587", "In 0.696 4.096 34.587", "In 3.557 2.048 34.587", "N 2.866 1.024 36.360", "N 0.005 5.120 36.360", "In 0.696 1.024 36.360", "In 3.557 5.121 36.360", "N 2.866 4.096 38.134", "N 0.005 2.048 38.134", "In 0.696 4.096 38.135", "In 3.557 2.048 38.135", "N 2.867 1.025 39.908", "N 0.006 5.119 39.908", "In 0.697 1.022 39.906", "In 3.558 5.122 39.906", "N 2.862 4.092 41.677", "N 0.001 2.052 41.677", "In 0.697 4.093 41.685", "In 3.558 2.051 41.685", "N 2.873 1.019 43.434", "N 0.012 5.125 43.434", "In 0.668 1.005 43.432", "In 3.529 5.140 43.432", "In 0.036 4.077 45.325", "In 2.897 2.068 45.325", "N 3.553 4.091 45.322", "N 0.692 2.053 45.322", "In 0.007 1.021 47.071", "In 2.868 5.124 47.071", "N 3.564 1.020 47.079", "N 0.703 5.125 47.079", "In 0.007 4.094 48.851", "In 2.868 2.050 48.851", "N 3.559 4.097 48.848", "N 0.698 2.047 48.848", "In 0.008 1.024 50.622", "In 2.869 5.120 50.622", "N 3.560 1.024 50.622", "N 0.698 5.121 50.622", "In 0.008 4.096 52.396", "In 2.869 2.048 52.396", "N 3.559 4.096 52.396", "N 0.698 2.048 52.396", "In 0.008 1.024 54.170", "In 2.869 5.121 54.170", "N 3.560 1.024 54.170", "N 0.699 5.121 54.170", "In 0.008 4.096 55.944", "In 2.869 2.048 55.944", "N 3.560 4.096 55.943", "N 0.699 2.048 55.943", "In 0.008 1.024 57.717", "In 2.869 5.121 57.717", "N 3.560 1.024 57.717", "N 0.699 5.120 57.717", "In 0.008 4.096 59.491", "In 2.869 2.048 59.491", "N 3.560 4.096 59.491", "N 0.699 2.048 59.491"]}, "run_times": ["r²SCAN relaxation of the perfect crystal, in the DFT code (4 atoms): 14 s on 8 vCPUs (AMD EPYC).", "a search of a boundary's structures on the learned potential PET-MAD (136 atoms): 127 s on 16 vCPUs (AMD EPYC).", "r²SCAN relaxation of a fault, with single points of it and of the perfect crystal, in the DFT code, in which at least one calculation stopped for want of memory (136 atoms): 8,521 s on 16 vCPUs (Intel Xeon).", "HSE06 single points on r²SCAN's structures, in the DFT code (136 atoms): 85 s on one H100.", "PBEsol search for the perfect crystal's volume, in the DFT code (4 atoms): 5 s on 8 vCPUs (AMD EPYC).", "PBEsol single points on r²SCAN's structures, in the DFT code, 2 runs (136 atoms): 22 to 32 s each on one H100.", "LDA search for the perfect crystal's volume, in the DFT code (4 atoms): 6 s on 8 vCPUs (AMD EPYC).", "LDA single points on r²SCAN's structures, in the DFT code, 2 runs (136 atoms): 17 to 21 s each on one H100.", "TASK single points on r²SCAN's structures, in the DFT code, 2 runs (136 atoms): 25 to 39 s each on one H100."]}